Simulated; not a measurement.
{"formula": "CsSn2(AsO4)3", "space_group": "R-3c", "property": "electric field gradients and quadrupole couplings", "method": {"name": "r²SCAN", "program": "dft", "known_error": "In our tests on 74 crystals, 83 quadrupole couplings of various elements lay typically 10% from the measured ones, and within 25% four times in five, though small ones can be far off."}, "notes": ["The gradients are for atoms at rest. Vzz is the tensor's principal value of largest size. A coupling is the size of eQVzz/h, for the isotope's tabulated quadrupole moment Q (Stone, IAEA, INDC(NDS)-0833, 2021). A site's number counts its element's sites in the structure's order.", "Spin–orbit coupling is left out, which can move the gradients at and beside Sn. In our tests it moved some heavy elements' by next to nothing, and Bi's in Bi₂Se₃ by over half.", "The remaining notes are on the crystal's structure and ground state.", "The gap in r²SCAN is typically 20 to 30% too narrow, by our tests."], "values": {"sites": {"Cs": {"Vzz_1e21_V_per_m2": -14.3, "asymmetry": 0.0, "isotope": "133Cs", "quadrupole_coupling_size_MHz": 1.18, "highest_NQR_line_MHz": 0.254}, "Sn": {"Vzz_1e21_V_per_m2": -2.02, "asymmetry": 0.0}, "As": {"Vzz_1e21_V_per_m2": -1.94, "asymmetry": 0.28, "Vzz_axis": "at 66° to its shortest bond (to O)", "isotope": "75As", "quadrupole_coupling_size_MHz": 14.6, "highest_NQR_line_MHz": 7.38}, "O1": {"Vzz_1e21_V_per_m2": 16.0, "asymmetry": 0.1, "isotope": "17O", "quadrupole_coupling_size_MHz": 9.92, "highest_NQR_line_MHz": 2.97}, "O2": {"Vzz_1e21_V_per_m2": 14.2, "asymmetry": 0.34, "isotope": "17O", "quadrupole_coupling_size_MHz": 8.78, "highest_NQR_line_MHz": 2.58}}}, "structure": {"cell": {"a": 8.7, "c": 25.483}, "sites": [["Cs", "6b", 0, 0, 0], ["Sn", "12c", 0, 0, 0.153], ["As", "18e", 0.2766, 0, 0.25], ["O", "36f", 0.0355, 0.1967, 0.8974], ["O", "36f", 0.0856, 0.2199, 0.1991]], "relaxed_in": "r²SCAN", "starting_structure": "a calculated one from the Materials Cloud three-dimensional crystals database, as copied in the data set Massive Atomic Diversity"}, "ground_state": {"method": "r²SCAN", "program": "dft", "energy_above_hull_meV_per_atom": 0, "magnetic_order": "none"}, "notes_on_the_results": {"notes": ["By Löwdin's projections, As's p orbital along the axis of Vzz holds 0.66 electrons, and the two across it 0.65 each on average. These counts move charge from anions to cations, so they compare only between sites with like neighbours, and to about 0.03 electron. In our tests an imbalance of under 0.2 electron followed the gradient poorly."]}, "run_times": {"this_property": ["r²SCAN single point with electric field gradients (36 atoms, 108 k-points): 17 s on 16 vCPUs (AMD EPYC).", "r²SCAN single point (36 atoms, 108 k-points): 20 s on 16 vCPUs (AMD EPYC).", "Together these used 9.9 vCPU-minutes."]}}